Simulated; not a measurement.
{"formula": "Na4PbO4", "space_group": "P-1", "property": "doping limits", "method": {"name": "r²SCAN supercells of the charged native defects, at one k-point, corrected for their size, and set against HSE06's band edges", "program": "VASP 6.6.1, with our DFT code for the band edges and the permittivity, and pydefect 0.10.1 for the correction", "known_error": "Where two crystals' limits differed by 0.75 eV or more, the one with the lower value had reached the higher measured carrier density in 26 of 26 p-type pairs, mostly against three oxides, and 36 of 47 n-type ones, and in wide gaps the limits can be too hopeful by 0.7 eV or more."}, "notes": ["A limit is the Fermi level at which the first of these native defects costs nothing, and says nothing of whether a dopant dissolves or is shallow.", "The remaining notes are on the crystal's structure and ground state.", "The gap in r²SCAN is typically 20 to 30% too narrow, by our tests."], "caution": "The crystal's structure or ground state is in some doubt; see the notes after the results.", "values": {"host_band_gap_eV": 2.81, "p_type_limit_above_valence_band_eV": null, "n_type_limit_below_conduction_band_eV": null, "growth_for_these_limits": "the best for each doping"}, "structure": {"cell": {"a": 5.931, "b": 5.936, "c": 8.965, "alpha": 70.93, "beta": 82.49, "gamma": 68.76}, "sites": [["Na", "2i", 0.2214, 0.1121, 0.2054], ["Na", "2i", 0.2357, 0.9808, 0.5677], ["Na", "2i", 0.2461, 0.564, 0.4086], ["Na", "2i", 0.2518, 0.7481, 0.9949], ["Pb", "2i", 0.225, 0.3389, 0.7709], ["O", "2i", 0.0107, 0.1155, 0.8041], ["O", "2i", 0.0147, 0.685, 0.6225], ["O", "2i", 0.3419, 0.348, 0.9734], ["O", "2i", 0.4915, 0.1996, 0.6146]], "relaxed_in": "r²SCAN", "starting_structure": "a calculated one from the Materials Project"}, "ground_state": {"method": "r²SCAN", "program": "our DFT code", "energy_above_hull_meV_per_atom": 22, "magnetic_order": "none"}, "notes_on_the_results": {"notes": ["The limits are from vacancies of Na, Pb and O; the vacancy of a whole PbO₄ ion; interstitial Na, Pb and O; the antisites O on Na, O on Pb, Na on O, Pb on O, Pb on Na and Na on Pb. Of the sites of Na and O, only three each were calculated. Net charges are in brackets, with any spin. With its electrons paired, each is taken at its usual charges, or, if it has none, at growing charges of both signs, up to one that is too great for it, and beyond 4 only as far as its ions' full charges lead. Unpaired electrons are tried where one of those states has a level for them. A listed state needn't be the defect's stable one anywhere in the gap, and at a high charge may include carriers that the host traps beside it. No molecular ion was calculated as an interstitial. The supercell has 54 atoms, and its images lie 9.8 Å apart. There, at one mean-value k-point, away from Γ, VASP relaxed 129 defect structures with PBEsol, and then, with r²SCAN, each defect's best at each charge that it held. A relaxation stops, often at its first step in the second functional, once it is predicted to gain under 4 meV more in the first or 8 meV in the second, and that gain is counted. One that runs out of steps may have up to 50 meV left. The size correction (after Kumagai and Oba) uses a static permittivity of 6.7 to 8.5 by axis.", "Aligned by the mean electrostatic potential, HSE06's valence-band top lies 0.70 eV below r²SCAN's, and its conduction-band bottom 0.30 eV above r²SCAN's, whose gap is 1.82 eV with the supercell's settings. These values leave out spin–orbit coupling, which hardly changes the ground state's gap. HSE06 can make a gap this wide too narrow, and both limits too hopeful. In our tests the limits were up to 0.7 eV too hopeful in main-group oxides and nitrides, and the gaps fell shortest in salts, while those of titanates and a tantalate were about right. The chemical potentials are bounded by the crystal's competing phases, calculated in our DFT code with r²SCAN at 0 K, and by O₂ at 1000 K and 1 bar, with free energies from CODATA and the NIST-JANAF tables. Any lower form of its own formula is ignored. These energies put the crystal 22 meV per atom above its competing phases of other formulas, which is within the functional's error, so it is taken as level with them, which narrows the chemical potentials' range or fixes them.", "p-type limit: not settled, since the whole cell rearranged around one form of Na on O (3+), which might pin first. The structures that did settle put it at 1.31 eV or more, counted from the valence-band top into the gap. With the Fermi level at that value, interstitial Na (+) costs nothing. This is with chemical potentials, counted from the elements at 0 K, of −1.51 eV for Na, −2.65 eV for Pb and −1.10 eV for O, in equilibrium with O₂ gas at 1000 K and 1 bar, solid Na₂PbO₃ from the Materials Project and solid Na₆PbO₅ from the Materials Project.", "In that growth, with the Fermi level at the valence-band top, the formation energies, in the order in which the donors would pin it, are −1.31 eV for interstitial Na (+), −1.86 eV for Na on O (2+, spin 1/2), −3.49 eV for the PbO₄ vacancy (4+), −1.72 eV for the O vacancy (2+), −0.85 eV for Na on O (+), −2.15 eV for Na on O (3+), −1.67 eV for Pb on Na (3+), −0.92 eV for Pb on Na (2+, spin 1/2), −1.23 eV for Pb on O (3+, spin 1/2), −1.49 eV for Pb on O (4+), −0.42 eV for interstitial Pb (2+), −0.13 eV for the O vacancy (+, spin 1/2), −0.22 eV for Pb on O (2+), −0.07 eV for Pb on Na (+), 1.71 eV for O on Pb (2+), 2.90 eV for O on Na (3+), 2.64 eV for O on Na (2+, spin 1/2) and 2.99 eV for O on Na (+). Where a defect costs more at a greater charge, by these energies it never takes that charge with the Fermi level in the gap. For interstitial Pb (4+), interstitial Pb (3+), a lower form of O on Na (3+), a lower form of O on Na (2+, spin 1/2), a lower form of Pb on O (4+), Pb on O (6+) and Pb on O (5+) there is only a rough estimate from PBEsol, by which each would pin the Fermi level later. Interstitial Na (+) has 4 O at 2.29 to 2.53 Å and 2 Na at 2.40 to 2.70 Å.", "n-type limit: not settled, since the whole cell rearranged around one form of Pb on O (2−) and Pb on O (4−), which might pin first. The structures that did settle put it at −0.81 eV or more, counted from the conduction-band bottom into the gap. Only with the Fermi level at that value would interstitial O (2−) cost nothing. This is with chemical potentials, counted from the elements at 0 K, of −1.20 eV for Na, −1.43 eV for Pb and −1.71 eV for O, in equilibrium with solid Na₂PbO₃ from the Materials Project, solid Na₆PbO₅ from the Materials Project and solid Na₆Pb₂O₅ (structure by analogy). The limit depends on how stable solid Na₆Pb₂O₅ really is, for which only a predicted structure was used.", "In that growth, with the Fermi level at the conduction-band bottom, the formation energies, in the order in which the acceptors would pin it, are 1.62 eV for interstitial O (2−), 3.04 eV for O on Na (3−), 1.25 eV for the Na vacancy (−), 4.07 eV for Na on Pb (3−), 1.61 eV for interstitial O (−, spin 1/2), 3.23 eV for Na on Pb (2−, spin 1/2), 3.34 eV for Pb on O (2−), 3.51 eV for O on Na (2−, spin 1/2), 8.40 eV for the Pb vacancy (4−), 6.77 eV for the Pb vacancy (3−, spin 1/2), 2.75 eV for Pb on O (−, spin 1/2), 6.83 eV for O on Pb (2−), 3.76 eV for O on Na (−) and 6.19 eV for O on Pb (−, spin 1/2). Where a defect costs more at a greater charge, by these energies it never takes that charge with the Fermi level in the gap. For a lower form of O on Pb (2−), O on Pb (4−) and O on Pb (6−) there is only a rough estimate from PBEsol, by which each would pin the Fermi level later. Interstitial O (2−) has 5 Na at 2.19 to 2.61 Å and 1 Pb at 2.19 Å.", "O on Na (4+), O on Pb (4+) and O on Pb (3+) are left out, since each doesn't hold that charge here, and takes electrons from the valence band or from distant atoms. Na on O (−) is left out, since it doesn't hold that charge here, and gives electrons to the conduction band or to distant atoms. Whether a defect holds a charge was tested only in PBEsol or r²SCAN, so a state that is left out might be held with the Fermi level between r²SCAN's band edge and HSE06's.", "The remaining notes are on the crystal's structure and ground state.", "Learned potentials relaxed some other structures of this formula and put them higher, and DFT didn't calculate them, so one may still be lower."]}, "run_times": {"this_property": ["Our DFT code, r²SCAN single point (18 atoms, 32 k-points): 19 s on 4 vCPUs (AMD EPYC).", "Our DFT code, HSE06 single point (18 atoms, 32 k-points): 1.8 min on 16 vCPUs (AMD EPYC).", "Our DFT code, r²SCAN single point with band energies (18 atoms, 75 k-points, bands at 4 k-points): 8 s on 16 vCPUs (AMD EPYC).", "Our DFT code, r²SCAN DFPT Γ-point phonons, permittivity and Born charges with their ground state (18 atoms, 60 k-points, further k-points of its own for the field's response): 94 s on 16 vCPUs (AMD EPYC).", "pydefect, finite-size charge corrections, 161 runs: 2 to 3 s each on 4 vCPUs, summing to 6.4 min.", "Our DFT code, r²SCAN DFPT permittivity and Born charges with their ground state (18 atoms, 60 k-points, further k-points of its own for the field's response): 5.8 min on 4 vCPUs (Intel Xeon Platinum 8488C).", "Our DFT code, RPA@r²SCAN dielectric matrix at one q-point with its ground state (18 atoms, 4 k-points, 1,160 empty bands, 150 eV screening cutoff): 30 s on 16 vCPUs (AMD EPYC).", "Our DFT code, DD-RSH-CAM single point (18 atoms, 32 k-points): 2.0 min on 16 vCPUs (AMD EPYC).", "Its runs, timed or not, include those on the perfect crystal, and any on an element, but not those behind its hull of competing phases."]}}